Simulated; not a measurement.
{"formula": "Ba2ZnF6", "space_group": "I4/mmm", "property": "Seebeck coefficient against doping and temperature", "of": {"carriers": "electrons"}, "method": {"name": "Boltzmann equation at a constant relaxation time, on HSE06's bands with spin–orbit coupling, as our own script fitted them to its levels and r²SCAN's", "program": "The DFT code and BoltzTraP2 26.3.1"}, "notes": ["BoltzTraP2 interpolated the bands from 124 k-points that symmetry leaves distinct, and misses further points near the edges by about 1 meV.", "Each mass is that of one parabolic band with as many electrons and the same conductivity or Seebeck coefficient.", "The values without an axis are for grains of all orientations side by side.", "While one sign of carrier conducts, the coefficient depends on how the relaxation time changes with energy, and not on its length. The second set of values has scattering in proportion to the density of states, which in doped crystals missed measurements by more, nearly always falling short, and sometimes had the wrong sign.", "The highest power factor is sought among the dopings of 10¹⁷ to 10²¹ per cm³ that give the coefficient the carriers' own sign, and leave the Fermi level within 0.5 eV of the gap.", "Doping only moves the Fermi level in the static crystal's bands, which is crude at 10²¹ per cm³. Phonon drag and polarons are left out, and whether the crystal can be so doped or so heated isn't calculated.", "The remaining notes are on the crystal's structure and ground state.", "The gap of a halide in r²SCAN is typically 25 to 35% too narrow, by our tests."], "caution": "Some of these results are doubtful; see the notes after them.", "values": {"net_doping_per_cm3": [1e+18, 1e+19, 1e+20, 1e+21], "seebeck_coefficient_microvolt_per_K": {"300 K": [-420, -228, -77, null], "600 K": [-511, -315, -137, null], "900 K": [-565, -368, -181, null]}, "seebeck_coefficient_with_scattering_by_density_of_states_microvolt_per_K": {"300 K": [-369, -182, -49, null], "600 K": [-459, -264, -95, null], "900 K": [-510, -314, -131, null]}, "seebeck_coefficient_by_axis_microvolt_per_K": {"a": {"300 K": [-420, -229, -78, null], "600 K": [-513, -317, -141, null], "900 K": [-570, -373, -188, null]}, "c": {"300 K": [-417, -225, -74, null], "600 K": [-504, -308, -128, null], "900 K": [-551, -353, -164, null]}}, "conductivity_over_relaxation_time_1e18_per_ohm_m_s": {"300 K": [0.049, 0.49, 4.6, null], "600 K": [0.047, 0.47, 4.5, null], "900 K": [0.045, 0.44, 4.3, null]}, "conductivity_over_relaxation_time_by_axis_1e18_per_ohm_m_s": {"a": {"300 K": [0.052, 0.51, 5.0, null], "600 K": [0.05, 0.5, 4.9, null], "900 K": [0.049, 0.48, 4.7, null]}, "c": {"300 K": [0.044, 0.43, 4.0, null], "600 K": [0.04, 0.4, 3.7, null], "900 K": [0.037, 0.37, 3.4, null]}}, "fermi_level_above_the_conduction_band_bottom_eV": {"300 K": [-0.06, 0.01, 0.13, null], "600 K": [-0.18, -0.05, 0.11, null], "900 K": [-0.32, -0.13, 0.08, null]}, "conductivity_mass_in_electron_masses": {"300 K": [0.58, 0.58, 0.61, null], "600 K": [0.6, 0.6, 0.63, null], "900 K": [0.63, 0.63, 0.66, null]}, "seebeck_mass_in_electron_masses": {"300 K": [0.56, 0.56, 0.57, null], "600 K": [0.57, 0.57, 0.58, null], "900 K": [0.58, 0.58, 0.59, null]}, "highest_power_factor_over_relaxation_time_1e10_W_per_m_K2_s": {"300 K": 3.1, "600 K": 8.4, "900 K": 15}, "doping_at_that_power_factor_per_cm3": {"300 K": 4e+19, "600 K": 1e+20, "900 K": 2e+20}, "seebeck_coefficient_at_that_power_factor_microvolt_per_K": {"300 K": -130, "600 K": -135, "900 K": -141}, "gap_of_these_bands_eV": 7.34}, "structure": {"cell": {"a": 4.122, "c": 15.965}, "sites": [["Ba", "4e", 0, 0, 0.3496], ["Zn", "2a", 0, 0, 0], ["F", "4c", 0, 0.5, 0], ["F", "4d", 0, 0.5, 0.25], ["F", "4e", 0, 0, 0.1212]], "relaxed_in": "r²SCAN", "starting_structure": "a calculated one from the Materials Project"}, "ground_state": {"method": "r²SCAN", "program": "dft", "energy_above_hull_meV_per_atom": 4, "magnetic_order": "none"}, "notes_on_the_results": {"notes": ["The bands are r²SCAN's, corrected by a fit to HSE06's own levels at 42 k-points. Near the edges the fit misses a point that is left out of it by about 4 meV, on average.", "The bands have a gap of 7.34 eV, against a gap of 5.71 eV in r²SCAN with spin–orbit coupling.", "Within 0.3 eV of their bottom, the conduction bands have minima at Γ (one valley).", "A null Seebeck coefficient at one doping is where the Fermi level would lie over 0.5 eV beyond the gap, which wasn't calculated."], "on_the_method": {"known_error": "In our only tests with gaps over 1 eV in r²SCAN, on three oxides and TiCoSb, whose gaps reach 2.2 eV, it fell short of all 14 measured coefficients, typically by a third."}}, "run_times": {"this_property": ["r²SCAN+SOC single point with band energies, 2 runs (9 atoms, 64 k-points): 12 s (bands at 48 k-points) and 20 s (bands at 137 k-points) on 16 vCPUs (AMD EPYC).", "r²SCAN+SOC single point with band energies, 2 runs (9 atoms, 64 k-points): 12 s (bands at 3 k-points) and 13 s (bands at 12 k-points) on 4 vCPUs (AMD EPYC).", "Gaussian-process model of a hybrid's correction to the bands, 3 runs: 2 s each on 4 vCPUs (AMD EPYC), summing to 6 s.", "HSE06+SOC single point with band energies, 2 runs (9 atoms, 75 k-points, light settings): 65 s (bands at 12 k-points) and 1.7 min (bands at 18 k-points) on 16 vCPUs (AMD EPYC).", "BoltzTraP2, band interpolation and Boltzmann transport (9 atoms, 7 bands, 124 irreducible k-points): 7 s on 4 vCPUs (AMD EPYC).", "BoltzTraP2, band interpolation and search for valleys (9 atoms, 7 bands, 124 irreducible k-points): 4 s on 4 vCPUs (AMD EPYC).", "Together these used 56 vCPU-minutes."]}}